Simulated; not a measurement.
{"formula": "CH4LaNaO7P2", "space_group": "P2_1/c", "property": "band gap", "method": {"name": "HSE06, without phonons or spin–orbit coupling, but for the values that name the coupling", "program": "dft"}, "caution": "The crystal's structure or ground state is in some doubt; see the notes after the results.", "structure": {"cell": {"a": 6.828, "b": 14.884, "c": 6.758, "beta": 90.09}, "sites": [["Na", "4e", 0.1889, 0.0391, 0.1476], ["La", "4e", 0.322, 0.5993, 0.1077], ["H", "4e", 0.0486, 0.7267, 0.3742], ["H", "4e", 0.1137, 0.6535, 0.513], ["H", "4e", 0.1974, 0.2173, 0.8854], ["H", "4e", 0.3318, 0.2439, 0.6731], ["C", "4e", 0.2965, 0.1892, 0.7746], ["P", "4e", 0.1704, 0.1034, 0.6389], ["P", "4e", 0.4758, 0.6576, 0.608], ["O", "4e", 0.0091, 0.6477, 0.952], ["O", "4e", 0.0545, 0.661, 0.3834], ["O", "4e", 0.1224, 0.025, 0.7794], ["O", "4e", 0.3114, 0.066, 0.4796], ["O", "4e", 0.3647, 0.5932, 0.7431], ["O", "4e", 0.3657, 0.7459, 0.5784], ["O", "4e", 0.4796, 0.1131, 0.091]], "relaxed_in": "r²SCAN+rVV10", "starting_structure": "a measured one from the Crystallography Open Database"}, "values": {"band_gap_eV": 7.05, "gap_type": "direct", "valence_top_at": "Γ", "conduction_bottom_at": "Γ", "least_direct_gap_eV": 7.05, "band_gap_with_spin_orbit_eV": 7.02}, "ground_state": {"method": "r²SCAN+rVV10", "program": "dft", "energy_above_hull_meV_per_atom": 71, "band_gap_eV": 5.54, "magnetic_order": "none"}, "notes_on_the_results": {"notes": ["The gap with spin–orbit coupling is HSE06's, less the 0.03 eV that the coupling takes from the gap in r²SCAN on this structure.", "The remaining notes are on the crystal's structure and ground state.", "Started from a learned potential's guess instead, DFT relaxes the crystal into another form, with space group P2_1/c and 10.77 Å³ per atom, which is 3 meV per atom lower."], "on_the_method": {"known_error": "In our tests on 19 crystals other than halides to which it gave over 6 eV, HSE06 missed the measured gap, mostly an edge of absorption, by 0.65 eV on average, and was usually too narrow."}}, "run_times": {"this_property": ["HSE06 single point with band energies (64 atoms, 8 k-points, bands at 4 k-points): 38 s on 32 vCPUs (AMD EPYC).", "r²SCAN single point, 2 runs (64 atoms): 18 s (16 k-points) and 31 s (60 k-points) on 16 vCPUs (AMD EPYC).", "r²SCAN single point with band energies, 2 runs (64 atoms, 16 k-points): 16 s (bands at 5 k-points) and 26 s (bands at 46 k-points) on 16 vCPUs (AMD EPYC).", "r²SCAN+SOC single point with band energies (64 atoms, 16 k-points, with a search for the band edges over many further k-points): 63 s on 16 vCPUs (AMD EPYC).", "Together these used 61 vCPU-minutes.", "Of these, the runs added for a study of the band edges with spin–orbit coupling (methods run: r²SCAN, r²SCAN+SOC) used 41 vCPU-minutes.", "A calculation may also rest on runs that weren't added for it."]}}